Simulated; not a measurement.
{"material": "Sc₃Si₅ on c-BN(001)", "family": "contacts to nitride semiconductors", "design": {"semiconductor": "c-BN", "face": "(001)", "contact": "Sc3Si5"}, "name": "Sc₃Si₅ on c-BN(001)", "semiconductor": "c-BN", "semiconductor_face": "(001)", "contact": "Sc3Si5", "contact_structure": "AlB₂ type with ordered vacancies", "contact_space_group": "P-62m", "spin": "none, so any magnetic order is left out", "terminating_element": null, "segregated_element": null, "method": "Periodic cells of alternating semiconductor and contact, each with two interfaces and its own orientation of the contact, which takes the strain. The learned potential PET-MAD chose each cell's endings and arrangement. Our DFT code then relaxed all but the semiconductor's middle in r²SCAN (PAW, 480 eV). A barrier joins r²SCAN's Fermi level to the bulk's HSE06 band edges through the electrostatic potential in that middle, with spin–orbit coupling in the valence edge. It and the interface energy are means of the cell's two interfaces. The interface energy is against the bulk semiconductor and the strained contact, whose strain energy is the learned potential's, at the chemical potentials given, which are in the middle of any range that is left free, and against the pure element for any added atoms. That with no reservoir has each cell at the potentials that favour it least, of those that the two crystals allow. A relaxation has settled once its forces are under 0.12 eV/Å and the next step promises under 0.03 eV, or once they are under 0.35 eV/Å and two steps have gained under 0.03 eV.", "check_against_measurements": {"summary": "This method failed its comparison with measurements on such contacts. Against published electron barriers of 13 contacts on GaN and AlN, it was 1.16 eV off (root mean square), though studies of n-type and p-type layers differ by more than that among themselves. Within one study, the difference between two contacts was 1.00 eV off, which is worse than the 0.42 eV of predicting none. AlGaN₂, BN, most compounds and interface energies are unchecked. That comparison came before the search was made to favour stoichiometric faces, and a rerun of most of its cases was still worse than predicting none. The calculated gaps of GaN and AlN are 3.15 and 5.61 eV, against a measured 3.43 (Liu et al., MRS Proceedings) and 6.02 (Physical Review B 82, 075208, 2010). So these values are this method's, and aren't known to be a real contact's.", "properties": {}}, "notes": ["every interface is clean and at 0 K; the search lets the outer 3 to 4 Å of each crystal mix, which for a reactive metal can take up most or all of the contact, as that may be only 11 Å thick", "the search is short and can miss the lowest arrangement, and the barriers have no image lowering or band bending", "the k-mesh is shifted to leave out the zone's centre, so states at a band's very edge aren't sampled; a negative barrier means that the Fermi level lies in the band, and its size is rough", "VASP supplied the band edges' small steps from the k-mesh to the true extrema, and the spin–orbit shift", "in choosing the cells, any more or less N than a stoichiometric face has was priced at whichever end of the semiconductor's range of chemical potentials favours it least"], "electron_barrier_eV": 3.1, "hole_barrier_eV": 2.68, "hse06_band_gap_eV": 5.78, "interface_energy_J_per_m2": 2.78, "interface_energy_with_no_reservoir_J_per_m2": 3.44, "values_are": "means over the cells", "cells_without_a_result": 0, "barrier_standard_error_eV": 0.19, "barrier_standard_error_is": "from the 0.27 eV by which such a contact's cells usually scatter", "chemical_potentials_against_the_elements_eV": {"B": -1.32, "N": -1.32, "Sc": -0.86, "Si": -0.51}, "cells": [{"contact_face": "(11-21)", "contact_strains_percent": [2.1, -6.4], "area_angstrom2": 52.2, "formula": "B80N82Sc15Si23", "electron_barrier_eV": 3.18, "hole_barrier_eV": 2.6, "interface_energy_J_per_m2": 2.89, "rough_electron_barriers_at_the_semiconductors_upper_and_lower_faces_from_the_field_in_its_middle_eV": [3.4, 2.96], "k_mesh": [4, 4, 1], "largest_force_eV_per_angstrom": 0.343, "relaxation_settled": true, "thickest_mixed_layer_angstrom": 0.1, "contact_atoms": 38, "contact_atoms_over_3.6_angstrom_from_the_semiconductors": 18, "structure_from_the_learned_potential": {"lattice_angstrom": [[5.11, 5.11, 0.0], [-5.11, 5.11, 0.0], [1.206, 1.707, 30.658]], "species": ["Si", "Si", "Sc", "Si", "Sc", "Sc", "Si", "Si", "Sc", "Sc", "Sc", "Si", "Si", "Si", "Si", "N", "N", "N", "N", "N", "N", "B", "B", "B", "B", "B", "B", "B", "B", "N", "N", "N", "N", "N", "N", "N", "N", "B", "B", "B", "B", "B", "B", "B", "B", "N", "N", "N", "N", "N", "N", "N", "N", "B", "B", "B", "B", "B", "B", "B", "B", "N", "N", "N", "N", "N", "N", "N", "N", "B", "B", "B", "B", "B", "B", "B", "B", "N", "N", "N", "N", "N", "N", "N", "N", "B", "B", "B", "B", "B", "B", "B", "B", "N", "N", "N", "N", "N", "N", "N", "N", "B", "B", "B", "B", "B", "B", "B", "B", "N", "N", "N", "N", "N", "N", "N", "N", "B", "B", "B", "B", "B", "B", "B", "B", "N", "N", "N", "N", "N", "N", "N", "N", "B", "B", "B", "B", "B", "B", "B", "B", "N", "N", "N", "N", "N", "N", "N", "N", "B", "B", "B", "B", "B", "B", "B", "B", "N", "N", "N", "N", "N", "N", "N", "N", "B", "B", "B", "B", "B", "B", "B", "B", "N", "N", "N", "Si", "N", "Si", "Sc", "Sc", "Sc", "Si", "Si", "Si", "Si", "Sc", "Sc", "Sc", "Si", "Si", "Si", "Si", "Si", "Sc", "Sc", "Sc", "Si", "Si", "Si"], "cartesian_positions_angstrom": [[-3.474, 4.054, -12.371], [3.472, 4.045, -12.364], [0.003, 7.06, -11.758], [-1.456, 4.782, -11.637], [-3.239, 6.912, -11.769], [3.237, 6.916, -11.765], [1.455, 4.782, -11.629], [-0.001, -0.066, -11.04], [-0.0, 3.896, -9.628], [-3.09, 3.968, -9.555], [3.091, 3.966, -9.554], [1.271, 6.46, -9.371], [-1.269, 6.46, -9.37], [1.266, 1.768, -8.821], [-1.276, 1.768, -8.822], [1.309, 5.044, -8.188], [-1.316, 5.044, -8.188], [1.241, 7.709, -8.08], [-1.239, 7.706, -8.08], [3.846, 5.274, -8.051], [-3.845, 5.271, -8.05], [-0.002, 5.089, -7.27], [0.002, 7.707, -7.215], [2.553, 5.123, -7.219], [-2.555, 5.126, -7.215], [-0.001, 0.026, -7.205], [2.45, 7.647, -7.174], [-2.448, 7.643, -7.176], [-0.006, 2.521, -7.116], [-0.006, 6.372, -6.329], [0.002, 3.813, -6.345], [-2.542, 3.827, -6.33], [2.553, 3.824, -6.329], [-0.0, 8.969, -6.295], [-2.536, 6.386, -6.287], [2.529, 6.384, -6.291], [-0.009, 1.292, -6.261], [1.294, 3.827, -5.41], [-1.262, 6.388, -5.4], [-1.285, 3.829, -5.408], [1.255, 6.384, -5.404], [1.28, 8.949, -5.406], [-1.273, 8.946, -5.397], [-3.823, 6.392, -5.386], [3.811, 6.394, -5.379], [-1.271, 5.106, -4.514], [1.267, 5.103, -4.515], [-3.828, 5.113, -4.507], [1.285, 2.556, -4.511], [3.83, 5.113, -4.502], [-1.27, 7.667, -4.505], [-1.286, 2.56, -4.505], [1.267, 7.668, -4.517], [5.112, 5.112, -3.598], [0.003, 2.556, -3.604], [-2.567, 2.557, -3.604], [-2.551, 5.109, -3.602], [2.559, 2.556, -3.603], [2.55, 5.109, -3.605], [0.0, 5.107, -3.603], [0.004, 7.666, -3.604], [0.0, 1.278, -2.71], [0.0, 3.832, -2.71], [-2.555, 3.832, -2.71], [-2.555, 6.387, -2.71], [2.555, 3.832, -2.71], [2.555, 6.387, -2.71], [0.0, 6.387, -2.71], [0.0, 8.942, -2.71], [-3.832, 3.832, -1.807], [1.278, 1.278, -1.807], [3.832, 6.387, -1.807], [-1.278, 3.832, -1.807], [-1.278, 6.387, -1.807], [3.832, 3.832, -1.807], [1.278, 3.832, -1.807], [1.278, 6.387, -1.807], [-3.832, 5.11, -0.903], [1.278, 2.555, -0.903], [-1.278, 2.555, -0.903], [-1.278, 5.11, -0.903], [-1.278, 7.665, -0.903], [3.832, 5.11, -0.903], [1.278, 5.11, -0.903], [1.278, 7.665, -0.903], [-2.555, 2.555, 0.0], [-2.555, 5.11, 0.0], [5.11, 5.11, 0.0], [0.0, 2.555, 0.0], [0.0, 5.11, 0.0], [0.0, 7.665, 0.0], [2.555, 2.555, 0.0], [2.555, 5.11, 0.0], [-2.555, 3.832, 0.903], [-2.555, 6.387, 0.903], [0.0, 1.278, 0.903], [0.0, 3.832, 0.903], [0.0, 6.387, 0.903], [0.0, 8.942, 0.903], [2.555, 3.832, 0.903], [2.555, 6.387, 0.903], [3.832, 6.387, 1.807], [-1.278, 3.832, 1.807], [-3.832, 3.832, 1.807], [1.278, 1.278, 1.807], [1.278, 3.832, 1.807], [1.278, 6.387, 1.807], [-1.278, 6.387, 1.807], [3.832, 3.832, 1.807], [-1.278, 2.555, 2.71], [-1.278, 5.11, 2.71], [-3.832, 5.11, 2.71], [1.278, 2.555, 2.71], [1.278, 5.11, 2.71], [1.278, 7.665, 2.71], [-1.278, 7.665, 2.71], [3.832, 5.11, 2.71], [5.11, 5.11, 3.605], [0.002, 2.554, 3.61], [2.556, 7.663, 3.615], [-2.553, 5.103, 3.607], [2.555, 2.553, 3.612], [2.555, 5.113, 3.609], [0.001, 5.108, 3.605], [-0.001, 7.665, 3.611], [2.554, 6.382, 4.515], [0.004, 1.27, 4.509], [-0.006, 6.381, 4.505], [-2.56, 6.377, 4.508], [2.547, 3.837, 4.514], [-0.009, 8.949, 4.508], [0.004, 3.837, 4.512], [-2.556, 3.835, 4.516], [3.838, 6.37, 5.401], [-3.834, 6.366, 5.411], [1.265, 8.942, 5.403], [-1.278, 6.381, 5.403], [1.27, 6.382, 5.403], [-1.264, 3.839, 5.404], [1.276, 3.855, 5.418], [3.822, 3.841, 5.411], [1.266, 7.657, 6.285], [-1.259, 2.541, 6.285], [1.278, 2.555, 6.296], [-1.285, 7.666, 6.305], [-1.266, 5.118, 6.316], [-3.846, 5.096, 6.324], [3.821, 5.109, 6.338], [1.28, 5.128, 6.357], [-2.548, 2.557, 7.129], [-2.565, 7.64, 7.172], [-0.007, 7.667, 7.186], [-2.54, 5.107, 7.192], [0.016, 2.523, 7.174], [5.076, 5.102, 7.248], [0.005, 5.132, 7.251], [2.556, 5.134, 7.265], [-2.532, 3.796, 8.008], [-2.573, 6.387, 8.084], [-0.022, 8.912, 8.109], [2.542, 6.475, 8.12], [0.033, 3.834, 8.133], [-0.005, 1.274, 8.148], [0.009, 6.429, 8.18], [2.542, 3.829, 8.179], [1.32, 8.815, 8.889], [1.276, 3.506, 8.884], [-1.286, 3.531, 8.945], [-1.318, 6.69, 8.976], [-1.284, 1.692, 8.999], [1.305, 6.801, 9.045], [-3.84, 6.291, 9.07], [-1.27, 8.594, 9.09], [-3.642, 4.935, 9.874], [1.254, 2.509, 9.921], [1.503, 6.08, 10.37], [-1.858, 4.931, 10.422], [3.874, 4.097, 10.514], [3.24, 5.705, 10.688], [1.012, 8.395, 11.196], [-2.172, 7.539, 11.241], [-0.446, 2.782, 11.276], [0.341, 5.393, 11.492], [-3.987, 6.29, 12.954], [2.732, 6.675, 13.005], [-0.302, 6.794, 13.252], [1.189, 4.561, 13.921], [4.415, 4.548, 13.883], [-2.094, 4.546, 13.747], [-2.318, 7.434, 14.111], [-0.498, 2.345, 14.139], [1.225, 7.843, 14.671], [2.655, 3.774, 16.082], [-0.25, 3.779, 16.076], [1.184, 1.448, 16.191], [-0.6, 6.555, 16.216], [3.007, 6.571, 16.258], [-2.564, 4.208, 16.492], [-0.11, 9.27, 16.501], [1.205, 5.109, 17.722]]}, "structure_relaxed_in_r2scan": {"lattice_angstrom": [[5.11, 5.11, 0.0], [-5.11, 5.11, 0.0], [1.228, 1.7, 30.69]], "species": ["Si", "Si", "Sc", "Si", "Sc", "Sc", "Si", "Si", "Sc", "Sc", "Sc", "Si", "Si", "Si", "Si", "N", "N", "N", "N", "N", "N", "B", "B", "B", "B", "B", "B", "B", "B", "N", "N", "N", "N", "N", "N", "N", "N", "B", "B", "B", "B", "B", "B", "B", "B", "N", "N", "N", "N", "N", "N", "N", "N", "B", "B", "B", "B", "B", "B", "B", "B", "N", "N", "N", "N", "N", "N", "N", "N", "B", "B", "B", "B", "B", "B", "B", "B", "N", "N", "N", "N", "N", "N", "N", "N", "B", "B", "B", "B", "B", "B", "B", "B", "N", "N", "N", "N", "N", "N", "N", "N", "B", "B", "B", "B", "B", "B", "B", "B", "N", "N", "N", "N", "N", "N", "N", "N", "B", "B", "B", "B", "B", "B", "B", "B", "N", "N", "N", "N", "N", "N", "N", "N", "B", "B", "B", "B", "B", "B", "B", "B", "N", "N", "N", "N", "N", "N", "N", "N", "B", "B", "B", "B", "B", "B", "B", "B", "N", "N", "N", "N", "N", "N", "N", "N", "B", "B", "B", "B", "B", "B", "B", "B", "N", "N", "N", "Si", "N", "Si", "Sc", "Sc", "Sc", "Si", "Si", "Si", "Si", "Sc", "Sc", "Sc", "Si", "Si", "Si", "Si", "Si", "Sc", "Sc", "Sc", "Si", "Si", "Si"], "cartesian_positions_angstrom": [[-3.45, 4.034, -12.392], [3.452, 4.015, -12.387], [0.004, 7.086, -11.787], [-1.437, 4.772, -11.61], [-3.227, 6.891, -11.735], [3.226, 6.887, -11.738], [1.43, 4.752, -11.605], [-0.001, -0.124, -11.096], [-0.008, 3.85, -9.611], [-3.121, 3.953, -9.564], [3.105, 3.943, -9.562], [1.258, 6.436, -9.376], [-1.28, 6.435, -9.376], [1.27, 1.773, -8.824], [-1.259, 1.776, -8.806], [1.307, 5.047, -8.2], [-1.312, 5.047, -8.196], [1.261, 7.688, -8.085], [-1.255, 7.684, -8.085], [3.84, 5.266, -8.071], [-3.843, 5.265, -8.067], [-0.001, 5.087, -7.284], [-0.0, 7.701, -7.248], [2.554, 5.124, -7.232], [-2.555, 5.123, -7.229], [-0.001, 0.021, -7.227], [2.473, 7.649, -7.186], [-2.469, 7.646, -7.186], [0.001, 2.516, -7.137], [0.002, 6.374, -6.335], [0.008, 3.808, -6.355], [-2.555, 3.832, -6.325], [2.544, 3.83, -6.329], [0.0, 8.965, -6.316], [-2.536, 6.383, -6.287], [2.534, 6.385, -6.288], [0.005, 1.288, -6.267], [1.288, 3.832, -5.41], [-1.258, 6.383, -5.42], [-1.284, 3.832, -5.426], [1.258, 6.382, -5.416], [1.267, 8.95, -5.416], [-1.274, 8.951, -5.424], [-3.814, 6.386, -5.384], [3.818, 6.388, -5.391], [-1.276, 5.104, -4.52], [1.273, 5.108, -4.509], [-3.825, 5.106, -4.499], [1.284, 2.558, -4.504], [3.826, 5.106, -4.507], [-1.266, 7.671, -4.522], [-1.284, 2.563, -4.516], [1.264, 7.669, -4.516], [5.108, 5.11, -3.609], [-0.004, 2.557, -3.611], [-2.563, 2.557, -3.616], [-2.548, 5.108, -3.608], [2.568, 2.557, -3.614], [2.552, 5.108, -3.609], [-0.004, 5.106, -3.614], [-0.003, 7.667, -3.612], [0.0, 1.278, -2.71], [0.0, 3.832, -2.71], [-2.555, 3.832, -2.71], [-2.555, 6.387, -2.71], [2.555, 3.832, -2.71], [2.555, 6.387, -2.71], [0.0, 6.387, -2.71], [0.0, 8.942, -2.71], [-3.832, 3.832, -1.807], [1.278, 1.278, -1.807], [3.832, 6.387, -1.807], [-1.278, 3.832, -1.807], [-1.278, 6.387, -1.807], [3.832, 3.832, -1.807], [1.278, 3.832, -1.807], [1.278, 6.387, -1.807], [-3.832, 5.11, -0.903], [1.278, 2.555, -0.903], [-1.278, 2.555, -0.903], [-1.278, 5.11, -0.903], [-1.278, 7.665, -0.903], [3.832, 5.11, -0.903], [1.278, 5.11, -0.903], [1.278, 7.665, -0.903], [-2.555, 2.555, 0.0], [-2.555, 5.11, 0.0], [5.11, 5.11, 0.0], [0.0, 2.555, 0.0], [0.0, 5.11, 0.0], [0.0, 7.665, 0.0], [2.555, 2.555, 0.0], [2.555, 5.11, 0.0], [-2.555, 3.832, 0.903], [-2.555, 6.387, 0.903], [0.0, 1.278, 0.903], [0.0, 3.832, 0.903], [0.0, 6.387, 0.903], [0.0, 8.942, 0.903], [2.555, 3.832, 0.903], [2.555, 6.387, 0.903], [3.832, 6.387, 1.807], [-1.278, 3.832, 1.807], [-3.832, 3.832, 1.807], [1.278, 1.278, 1.807], [1.278, 3.832, 1.807], [1.278, 6.387, 1.807], [-1.278, 6.387, 1.807], [3.832, 3.832, 1.807], [-1.278, 2.555, 2.71], [-1.278, 5.11, 2.71], [-3.832, 5.11, 2.71], [1.278, 2.555, 2.71], [1.278, 5.11, 2.71], [1.278, 7.665, 2.71], [-1.278, 7.665, 2.71], [3.832, 5.11, 2.71], [5.109, 5.109, 3.612], [0.001, 2.554, 3.615], [2.555, 7.67, 3.618], [-2.554, 5.11, 3.615], [2.555, 2.554, 3.618], [2.554, 5.114, 3.617], [0.001, 5.112, 3.612], [-0.001, 7.667, 3.614], [2.559, 6.389, 4.511], [0.005, 1.272, 4.505], [-0.001, 6.386, 4.504], [-2.556, 6.383, 4.514], [2.551, 3.837, 4.515], [-0.008, 8.947, 4.508], [0.008, 3.838, 4.508], [-2.548, 3.84, 4.516], [3.84, 6.38, 5.41], [-3.835, 6.373, 5.416], [1.268, 8.948, 5.408], [-1.271, 6.383, 5.412], [1.275, 6.384, 5.409], [-1.258, 3.839, 5.414], [1.278, 3.849, 5.423], [3.825, 3.843, 5.42], [1.268, 7.661, 6.282], [-1.253, 2.546, 6.292], [1.276, 2.556, 6.3], [-1.286, 7.668, 6.306], [-1.254, 5.119, 6.323], [-3.839, 5.104, 6.324], [3.813, 5.116, 6.339], [1.279, 5.124, 6.355], [-2.551, 2.561, 7.145], [-2.564, 7.638, 7.188], [-0.006, 7.672, 7.199], [-2.535, 5.112, 7.209], [0.019, 2.515, 7.195], [5.073, 5.101, 7.254], [0.012, 5.123, 7.276], [2.553, 5.134, 7.283], [-2.536, 3.799, 8.021], [-2.561, 6.391, 8.098], [-0.029, 8.917, 8.117], [2.548, 6.475, 8.135], [0.02, 3.82, 8.139], [-0.006, 1.263, 8.148], [0.005, 6.427, 8.178], [2.547, 3.825, 8.181], [1.307, 8.848, 8.889], [1.274, 3.498, 8.879], [-1.301, 3.532, 8.945], [-1.313, 6.652, 8.997], [-1.272, 1.688, 9.006], [1.295, 6.728, 9.025], [-3.835, 6.298, 9.075], [-1.266, 8.607, 9.094], [-3.647, 4.938, 9.872], [1.256, 2.51, 9.916], [1.49, 6.061, 10.36], [-1.834, 4.947, 10.422], [3.845, 4.108, 10.503], [3.245, 5.713, 10.69], [1.032, 8.382, 11.152], [-2.166, 7.546, 11.236], [-0.421, 2.767, 11.233], [0.404, 5.312, 11.533], [-3.949, 6.285, 12.954], [2.782, 6.61, 13.002], [-0.284, 6.775, 13.24], [1.223, 4.554, 13.966], [4.475, 4.506, 13.949], [-2.065, 4.54, 13.782], [-2.294, 7.423, 14.143], [-0.464, 2.323, 14.146], [1.276, 7.788, 14.628], [2.71, 3.767, 16.104], [-0.25, 3.782, 16.079], [1.213, 1.444, 16.242], [-0.571, 6.548, 16.216], [3.032, 6.542, 16.279], [-2.562, 4.188, 16.521], [-0.059, 9.256, 16.532], [1.223, 5.072, 17.745]]}}, {"contact_face": "(11-21)", "contact_strains_percent": [2.1, -6.4], "area_angstrom2": 52.2, "formula": "B72N75Sc18Si28", "electron_barrier_eV": 3.02, "hole_barrier_eV": 2.77, "interface_energy_J_per_m2": 2.67, "rough_electron_barriers_at_the_semiconductors_upper_and_lower_faces_from_the_field_in_its_middle_eV": [2.82, 3.21], "k_mesh": [4, 4, 1], "largest_force_eV_per_angstrom": 0.182, "relaxation_settled": true, "thickest_mixed_layer_angstrom": 0.0, "contact_atoms": 46, "contact_atoms_over_3.6_angstrom_from_the_semiconductors": 28, "structure_from_the_learned_potential": {"lattice_angstrom": [[5.11, 5.11, 0.0], [-5.11, 5.11, 0.0], [2.888, 1.914, 31.366]], "species": ["Si", "Si", "Sc", "Sc", "Sc", "Si", "Si", "Si", "Si", "Sc", "Sc", "Sc", "Si", "Si", "N", "N", "N", "N", "B", "B", "B", "B", "B", "B", "B", "B", "N", "N", "N", "N", "N", "N", "N", "N", "B", "B", "B", "B", "B", "B", "B", "B", "N", "N", "N", "N", "N", "N", "N", "N", "B", "B", "B", "B", "B", "B", "B", "B", "N", "N", "N", "N", "N", "N", "N", "N", "B", "B", "B", "B", "B", "B", "B", "B", "N", "N", "N", "N", "N", "N", "N", "N", "B", "B", "B", "B", "B", "B", "B", "B", "N", "N", "N", "N", "N", "N", "N", "N", "B", "B", "B", "B", "B", "B", "B", "B", "N", "N", "N", "N", "N", "N", "N", "N", "B", "B", "B", "B", "B", "B", "B", "B", "N", "N", "N", "N", "N", "N", "N", "N", "B", "B", "B", "B", "B", "B", "B", "B", "N", "N", "N", "N", "N", "N", "N", "N", "B", "B", "B", "B", "B", "B", "B", "B", "N", "N", "N", "N", "N", "N", "N", "Si", "Si", "Si", "Si", "Sc", "Sc", "Sc", "Si", "Sc", "Si", "Si", "Sc", "Sc", "Si", "Si", "Si", "Si", "Si", "Sc", "Sc", "Sc", "Si", "Si", "Si", "Si", "Si", "Sc", "Sc", "Sc", "Si", "Si", "Si"], "cartesian_positions_angstrom": [[1.409, 1.792, -12.292], [1.405, 4.51, -12.111], [-1.036, 3.153, -12.117], [4.245, 5.005, -11.99], [-0.871, 6.462, -11.917], [-3.086, 4.789, -11.468], [1.964, 6.667, -11.392], [2.832, 3.257, -10.589], [-1.792, 2.221, -9.53], [0.921, 1.351, -9.595], [0.744, 8.387, -9.41], [0.797, 4.53, -9.331], [-1.236, 6.385, -9.234], [3.572, 5.032, -8.852], [-3.722, 4.987, -8.157], [-1.063, 5.024, -8.096], [1.274, 2.721, -8.068], [-1.11, 7.725, -8.066], [-2.468, 5.025, -7.302], [-4.965, 5.094, -7.303], [-2.49, 7.725, -7.237], [2.148, 5.096, -7.223], [2.076, 7.648, -7.161], [0.106, 7.666, -7.103], [0.117, 5.121, -7.097], [0.298, 2.595, -7.038], [-0.011, 1.295, -6.373], [2.478, 6.386, -6.376], [-2.556, 3.788, -6.353], [-2.522, 6.383, -6.355], [2.544, 3.856, -6.295], [0.012, 8.982, -6.285], [-0.006, 3.81, -6.244], [0.005, 6.388, -6.221], [3.807, 6.394, -5.455], [-3.782, 6.374, -5.411], [3.834, 3.87, -5.411], [-1.301, 3.8, -5.4], [-1.293, 6.385, -5.394], [-3.828, 3.854, -5.391], [1.303, 3.824, -5.347], [1.257, 6.39, -5.353], [3.829, 5.132, -4.527], [-1.284, 2.541, -4.519], [-1.295, 5.096, -4.505], [-3.826, 5.116, -4.513], [-1.283, 7.678, -4.515], [1.289, 2.541, -4.503], [1.278, 7.674, -4.494], [1.29, 5.11, -4.484], [5.105, 5.118, -3.611], [0.002, 2.546, -3.608], [-2.555, 2.556, -3.602], [-2.555, 5.11, -3.599], [2.565, 2.554, -3.601], [2.565, 5.113, -3.597], [-0.002, 5.105, -3.602], [-0.009, 7.672, -3.603], [0.0, 1.278, -2.71], [0.0, 3.832, -2.71], [-2.555, 3.832, -2.71], [-2.555, 6.387, -2.71], [2.555, 3.832, -2.71], [2.555, 6.387, -2.71], [0.0, 6.387, -2.71], [0.0, 8.942, -2.71], [-3.832, 3.832, -1.807], [1.278, 1.278, -1.807], [3.832, 6.387, -1.807], [-1.278, 3.832, -1.807], [-1.278, 6.387, -1.807], [3.832, 3.832, -1.807], [1.278, 3.832, -1.807], [1.278, 6.387, -1.807], [-3.832, 5.11, -0.903], [1.278, 2.555, -0.903], [-1.278, 2.555, -0.903], [-1.278, 5.11, -0.903], [-1.278, 7.665, -0.903], [3.832, 5.11, -0.903], [1.278, 5.11, -0.903], [1.278, 7.665, -0.903], [-2.555, 2.555, 0.0], [-2.555, 5.11, 0.0], [5.11, 5.11, 0.0], [0.0, 2.555, 0.0], [0.0, 5.11, 0.0], [0.0, 7.665, 0.0], [2.555, 2.555, 0.0], [2.555, 5.11, 0.0], [-2.555, 3.832, 0.903], [-2.555, 6.387, 0.903], [0.0, 1.278, 0.903], [0.0, 3.832, 0.903], [0.0, 6.387, 0.903], [0.0, 8.942, 0.903], [2.555, 3.832, 0.903], [2.555, 6.387, 0.903], [3.832, 6.387, 1.807], [-1.278, 3.832, 1.807], [-3.832, 3.832, 1.807], [1.278, 1.278, 1.807], [1.278, 3.832, 1.807], [1.278, 6.387, 1.807], [-1.278, 6.387, 1.807], [3.832, 3.832, 1.807], [-1.278, 2.555, 2.71], [-1.278, 5.11, 2.71], [-3.832, 5.11, 2.71], [1.278, 2.555, 2.71], [1.278, 5.11, 2.71], [1.278, 7.665, 2.71], [-1.278, 7.665, 2.71], [3.832, 5.11, 2.71], [5.11, 5.111, 3.603], [0.001, 2.554, 3.603], [2.558, 7.669, 3.604], [-2.556, 5.108, 3.602], [2.554, 2.545, 3.604], [2.557, 5.111, 3.602], [0.001, 5.112, 3.604], [0.001, 7.659, 3.605], [-0.007, 1.278, 4.511], [0.004, 3.838, 4.506], [0.004, 6.382, 4.509], [-2.549, 3.834, 4.515], [-2.554, 6.377, 4.513], [2.549, 3.831, 4.502], [-0.004, 8.939, 4.509], [2.56, 6.388, 4.51], [-1.29, 8.915, 5.386], [-1.272, 3.855, 5.397], [1.268, 1.276, 5.393], [-1.276, 6.382, 5.405], [1.282, 3.855, 5.396], [1.284, 8.925, 5.392], [-1.273, 1.275, 5.405], [1.286, 6.384, 5.411], [-1.29, 7.654, 6.302], [1.267, 2.558, 6.304], [1.293, 7.654, 6.305], [-1.287, 5.118, 6.316], [-3.84, 5.11, 6.306], [-1.26, 2.551, 6.322], [3.841, 5.106, 6.326], [1.292, 5.116, 6.328], [0.014, 2.752, 7.108], [0.011, 10.003, 7.104], [0.004, 7.614, 7.199], [2.537, 2.556, 7.22], [-2.549, 5.115, 7.246], [-2.542, 2.572, 7.24], [-0.02, 5.134, 7.246], [2.568, 5.114, 7.255], [-0.038, 8.871, 8.068], [-2.649, 6.402, 8.068], [-0.016, 3.849, 8.084], [-2.562, 3.848, 8.098], [0.007, 6.386, 8.108], [2.573, 3.813, 8.166], [2.661, 6.421, 8.183], [1.076, 1.281, 9.2], [-3.866, 3.926, 9.274], [1.246, 3.861, 9.34], [1.281, 6.383, 9.364], [3.952, 5.087, 9.45], [-1.353, 7.229, 9.546], [-1.271, 2.992, 9.593], [-2.283, 5.096, 11.094], [0.842, 5.085, 11.783], [3.247, 3.79, 11.706], [3.258, 6.391, 11.732], [1.028, 8.277, 11.916], [1.025, 1.895, 11.955], [-1.252, 6.774, 12.355], [-1.253, 3.412, 12.369], [4.725, 5.087, 13.357], [0.259, 3.796, 14.202], [0.26, 6.38, 14.187], [-2.185, 5.088, 14.287], [3.033, 3.247, 14.468], [3.034, 6.936, 14.488], [0.746, 8.585, 14.773], [0.755, 1.59, 14.778], [1.717, 5.089, 15.979], [-2.824, 3.796, 16.655], [-2.811, 6.344, 16.648], [4.948, 5.098, 16.816], [-0.031, 3.224, 16.975], [-0.037, 6.93, 16.948], [2.794, 3.423, 17.258], [2.81, 6.737, 17.31], [-1.262, 5.074, 18.53]]}, "structure_relaxed_in_r2scan": {"lattice_angstrom": [[5.11, 5.11, 0.0], [-5.11, 5.11, 0.0], [2.923, 1.923, 31.374]], "species": ["Si", "Si", "Sc", "Sc", "Sc", "Si", "Si", "Si", "Si", "Sc", "Sc", "Sc", "Si", "Si", "N", "N", "N", "N", "B", "B", "B", "B", "B", "B", "B", "B", "N", "N", "N", "N", "N", "N", "N", "N", "B", "B", "B", "B", "B", "B", "B", "B", "N", "N", "N", "N", "N", "N", "N", "N", "B", "B", "B", "B", "B", "B", "B", "B", "N", "N", "N", "N", "N", "N", "N", "N", "B", "B", "B", "B", "B", "B", "B", "B", "N", "N", "N", "N", "N", "N", "N", "N", "B", "B", "B", "B", "B", "B", "B", "B", "N", "N", "N", "N", "N", "N", "N", "N", "B", "B", "B", "B", "B", "B", "B", "B", "N", "N", "N", "N", "N", "N", "N", "N", "B", "B", "B", "B", "B", "B", "B", "B", "N", "N", "N", "N", "N", "N", "N", "N", "B", "B", "B", "B", "B", "B", "B", "B", "N", "N", "N", "N", "N", "N", "N", "N", "B", "B", "B", "B", "B", "B", "B", "B", "N", "N", "N", "N", "N", "N", "N", "Si", "Si", "Si", "Si", "Sc", "Sc", "Sc", "Si", "Sc", "Si", "Si", "Sc", "Sc", "Si", "Si", "Si", "Si", "Si", "Sc", "Sc", "Sc", "Si", "Si", "Si", "Si", "Si", "Sc", "Sc", "Sc", "Si", "Si", "Si"], "cartesian_positions_angstrom": [[1.371, 1.787, -12.267], [1.341, 4.512, -12.133], [-1.074, 3.146, -12.129], [4.228, 4.97, -11.96], [-0.844, 6.46, -11.895], [-3.095, 4.804, -11.424], [1.956, 6.645, -11.327], [2.778, 3.166, -10.635], [-1.803, 2.292, -9.418], [0.852, 1.344, -9.576], [0.714, 8.428, -9.351], [0.847, 4.536, -9.324], [-1.221, 6.368, -9.253], [3.584, 5.035, -8.872], [-3.734, 5.005, -8.138], [-1.086, 5.029, -8.112], [1.282, 2.71, -8.072], [-1.115, 7.715, -8.087], [-2.48, 5.038, -7.309], [-4.964, 5.089, -7.292], [-2.499, 7.714, -7.261], [2.212, 5.091, -7.211], [2.155, 7.652, -7.244], [0.088, 7.655, -7.112], [0.09, 5.12, -7.119], [0.288, 2.594, -7.061], [-0.012, 1.288, -6.383], [2.486, 6.386, -6.4], [-2.558, 3.794, -6.36], [-2.516, 6.383, -6.35], [2.547, 3.852, -6.308], [0.003, 8.971, -6.3], [-0.003, 3.816, -6.264], [0.016, 6.386, -6.242], [3.807, 6.391, -5.478], [-3.785, 6.379, -5.437], [3.831, 3.87, -5.427], [-1.298, 3.793, -5.424], [-1.281, 6.388, -5.412], [-3.829, 3.854, -5.417], [1.301, 3.819, -5.369], [1.266, 6.388, -5.377], [3.825, 5.132, -4.528], [-1.288, 2.534, -4.527], [-1.291, 5.095, -4.517], [-3.822, 5.122, -4.523], [-1.281, 7.68, -4.512], [1.286, 2.539, -4.506], [1.282, 7.675, -4.506], [1.285, 5.104, -4.493], [5.109, 5.12, -3.623], [-0.004, 2.544, -3.617], [-2.558, 2.553, -3.612], [-2.551, 5.11, -3.612], [2.564, 2.554, -3.608], [2.558, 5.115, -3.607], [-0.007, 5.106, -3.61], [-0.002, 7.67, -3.613], [0.0, 1.278, -2.71], [0.0, 3.832, -2.71], [-2.555, 3.832, -2.71], [-2.555, 6.387, -2.71], [2.555, 3.832, -2.71], [2.555, 6.387, -2.71], [0.0, 6.387, -2.71], [0.0, 8.942, -2.71], [-3.832, 3.832, -1.807], [1.278, 1.278, -1.807], [3.832, 6.387, -1.807], [-1.278, 3.832, -1.807], [-1.278, 6.387, -1.807], [3.832, 3.832, -1.807], [1.278, 3.832, -1.807], [1.278, 6.387, -1.807], [-3.832, 5.11, -0.903], [1.278, 2.555, -0.903], [-1.278, 2.555, -0.903], [-1.278, 5.11, -0.903], [-1.278, 7.665, -0.903], [3.832, 5.11, -0.903], [1.278, 5.11, -0.903], [1.278, 7.665, -0.903], [-2.555, 2.555, 0.0], [-2.555, 5.11, 0.0], [5.11, 5.11, 0.0], [0.0, 2.555, 0.0], [0.0, 5.11, 0.0], [0.0, 7.665, 0.0], [2.555, 2.555, 0.0], [2.555, 5.11, 0.0], [-2.555, 3.832, 0.903], [-2.555, 6.387, 0.903], [0.0, 1.278, 0.903], [0.0, 3.832, 0.903], [0.0, 6.387, 0.903], [0.0, 8.942, 0.903], [2.555, 3.832, 0.903], [2.555, 6.387, 0.903], [3.832, 6.387, 1.807], [-1.278, 3.832, 1.807], [-3.832, 3.832, 1.807], [1.278, 1.278, 1.807], [1.278, 3.832, 1.807], [1.278, 6.387, 1.807], [-1.278, 6.387, 1.807], [3.832, 3.832, 1.807], [-1.278, 2.555, 2.71], [-1.278, 5.11, 2.71], [-3.832, 5.11, 2.71], [1.278, 2.555, 2.71], [1.278, 5.11, 2.71], [1.278, 7.665, 2.71], [-1.278, 7.665, 2.71], [3.832, 5.11, 2.71], [5.109, 5.106, 3.61], [-0.001, 2.56, 3.611], [2.558, 7.662, 3.611], [-2.557, 5.112, 3.608], [2.553, 2.552, 3.61], [2.558, 5.113, 3.609], [-0.0, 5.117, 3.61], [-0.0, 7.658, 3.612], [0.001, 1.277, 4.51], [0.001, 3.844, 4.517], [0.0, 6.386, 4.518], [-2.554, 3.833, 4.512], [-2.563, 6.385, 4.512], [2.554, 3.834, 4.512], [0.001, 8.936, 4.516], [2.563, 6.385, 4.517], [-1.283, 8.923, 5.409], [-1.283, 3.853, 5.411], [1.269, 1.276, 5.413], [-1.287, 6.387, 5.419], [1.284, 3.86, 5.412], [1.285, 8.921, 5.414], [-1.267, 1.277, 5.414], [1.286, 6.387, 5.426], [-1.293, 7.657, 6.312], [1.268, 2.56, 6.31], [1.291, 7.652, 6.315], [-1.284, 5.119, 6.318], [-3.84, 5.111, 6.315], [-1.263, 2.546, 6.33], [3.839, 5.114, 6.335], [1.292, 5.12, 6.334], [0.011, 2.751, 7.104], [0.014, 10.039, 7.124], [-0.009, 7.622, 7.222], [2.545, 2.562, 7.245], [-2.541, 5.113, 7.26], [-2.542, 2.572, 7.26], [-0.024, 5.132, 7.262], [2.558, 5.115, 7.263], [-0.016, 8.892, 8.07], [-2.647, 6.403, 8.084], [0.01, 3.829, 8.084], [-2.553, 3.849, 8.111], [0.017, 6.38, 8.121], [2.566, 3.818, 8.18], [2.645, 6.423, 8.195], [1.124, 1.235, 9.244], [-3.854, 3.899, 9.292], [1.256, 3.844, 9.382], [1.286, 6.406, 9.393], [3.929, 5.077, 9.4], [-1.333, 7.123, 9.608], [-1.256, 3.059, 9.623], [-2.291, 5.089, 11.152], [0.792, 5.088, 11.727], [3.252, 3.797, 11.666], [3.275, 6.37, 11.713], [1.065, 8.231, 11.909], [1.066, 1.94, 11.944], [-1.246, 6.798, 12.399], [-1.248, 3.39, 12.408], [4.774, 5.095, 13.396], [0.259, 3.821, 14.214], [0.258, 6.366, 14.216], [-2.225, 5.091, 14.227], [3.044, 3.252, 14.503], [3.049, 6.96, 14.529], [0.749, 8.578, 14.818], [0.741, 1.608, 14.8], [1.733, 5.103, 16.029], [-2.822, 3.832, 16.644], [-2.837, 6.369, 16.601], [4.882, 5.111, 16.822], [0.005, 3.218, 17.034], [-0.01, 6.967, 17.033], [2.785, 3.409, 17.292], [2.791, 6.78, 17.335], [-1.224, 5.075, 18.598]]}}], "notes_on_the_results": {"notes": ["the search could add or remove atoms at the chemical potentials given, as if from a reservoir, and the interface energy includes what that gained; had the two crystals been their only source, with pure elements left over, the same cells would give 3.44 J/m², or less if those elements reacted in turn"]}, "run_times": ["structure search with the learned potential PET-MAD, 2 runs (193 to 200 atoms): 1,267 to 1,630 s each on 16 vCPUs (AMD EPYC).", "r²SCAN relaxation in our DFT code, 2 runs (193 to 200 atoms): 213 to 308 s each on 16 vCPUs (AMD EPYC).", "r²SCAN single point in our DFT code (200 atoms): 379 s on 16 vCPUs (AMD EPYC).", "r²SCAN single point in our DFT code (193 atoms): 132 s on 16 vCPUs (AMD EPYC)."]}